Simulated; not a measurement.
{"formula": "SrZrN2", "space_group": "I4_1/amd", "property": "spin–orbit splittings at the band edges", "method": {"name": "r²SCAN with spin–orbit coupling", "program": "dft", "known_error": "In our tests on 11 semiconductors with no atom heavier than tellurium, r²SCAN's split-off energies were typically 5% under the measured ones (in Carrier and Wei, arXiv:cond-mat/0403409), while its gaps are usually too narrow, and its spin splittings have had only one test against measurement (Sakano et al., arXiv:1205.3005)."}, "notes": ["The bands, and so the gap, were made self-consistent with spin–orbit coupling, with no atom moved.", "The crystal has an inversion, which with time reversal keeps every level twofold, so no band's spins are split.", "Coordinates of k are in the reciprocal axes of the conventional cell."], "caution": "The crystal's structure or ground state is in some doubt; see the notes after the results.", "structure": {"origin_choice": 2, "cell": {"a": 4.9, "c": 9.833}, "sites": [["Sr", "4a", 0, 0.75, 0.125], ["Zr", "4b", 0, 0.25, 0.375], ["N", "8e", 0, 0.25, 0.1536]], "relaxed_in": "r²SCAN", "starting_structure": "a guess, made by putting other elements into another crystal's structure, and relaxing or resizing it with learned potentials"}, "values": {"r²SCAN_gap_without_the_coupling_eV": 0.2, "r²SCAN_gap_with_the_coupling_eV": 0.2, "valence_top_at": "near k = (0.1, 0.1, 0)", "conduction_bottom_at": "Γ", "valence_spin_splitting_meV": 0, "valence_spin_splitting_coefficient_α_eV_Å": 0, "conduction_spin_splitting_meV": 0, "conduction_spin_splitting_coefficient_α_eV_Å": 0}, "ground_state": {"method": "r²SCAN", "program": "dft", "energy_above_hull_meV_per_atom": 212, "magnetic_order": "none"}, "notes_on_the_results": {"notes": ["Without the coupling, neither edge is a threefold level that lies clear of the other bands, so no split-off energy is given.", "The remaining notes are on the crystal's structure and ground state.", "The crystal lies 212 meV per atom above another structure of this formula, one from the Materials Project in space group P4/nmm.", "Another structure of this formula, one from the Materials Project in space group R-3m, lies 208 meV per atom below the crystal.", "In r²SCAN, a gap as narrow as this crystal's is often half the real one, or less."]}, "run_times": {"this_property": ["r²SCAN+SOC single point with band energies (8 atoms, 128 k-points, with a search for the band edges over many further k-points): 8 s on 16 vCPUs (AMD EPYC)."]}}